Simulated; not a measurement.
{"formula": "Y2RuGeSi", "space_group": "C2/m", "property": "Mössbauer parameters", "of": {"nucleus": "99Ru"}, "method": {"name": "r²SCAN", "program": "dft", "known_error": "In our tests its isomer shifts missed 11 measured ones by 0.06 mm/s on average, of a range of 1.9."}, "notes": ["The parameters are for atoms at rest. Velocities are for the γ ray of 89.4 keV. The coupling is eQVzz, for the excited level's tabulated quadrupole moment Q of +231 mb (Stone, IAEA, INDC(NDS)-0833, 2021).", "The hyperfine field rests on the calculated magnetic order, leaves out its orbital and dipolar parts, which can be as large, and isn't given as a value. In our tests on two oxides, with parallel spins, it was 0.9 and 2.9 times the measured one.", "The isomer shift is against Ru metal, from the density at the nucleus by a straight line that is fitted to the measured shifts of 11 sites. Four of those are complex ions, which we calculated in salts of our own choice. We haven't compared this nucleus's calculated couplings with measured ones.", "The gradients are those of the magnetic state, whose order, uneven filling of the orbitals or slight distortion can give a site a gradient or an asymmetry that the structure's symmetry forbids.", "Where the asymmetry is near 1, the signs and Vzz's axis say little."], "caution": "The crystal's structure or ground state is in some doubt; see the notes after the results.", "values": {"sites": {"Ru": {"isomer_shift_mm_per_s": -0.37, "quadrupole_coupling_mm_per_s": -0.45, "Vzz_1e21_V_per_m2": -5.77, "asymmetry": 0.92, "Vzz_axis": "at 62° to its shortest bond (to Ge)", "contact_hyperfine_field_T": null}}}, "structure": {"cell": {"a": 10.747, "b": 4.276, "c": 10.082, "beta": 118.85}, "sites": [["Y", "4i", 0.0013, 0, 0.1767], ["Y", "4i", 0.1845, 0, 0.6063], ["Ru", "4i", 0.2746, 0, 0.1308], ["Ge", "4i", 0.3526, 0, 0.9345], ["Si", "4i", 0.4984, 0, 0.6237]], "relaxed_in": "r²SCAN", "starting_structure": "a calculated one from the Open Quantum Materials Database"}, "ground_state": {"method": "r²SCAN", "program": "dft", "energy_above_hull_meV_per_atom": 119, "magnetic_order": "ferromagnetic", "kind_of_order_is_decided_in_this_method": false}, "notes_on_the_results": {"notes": ["At Ru the calculation gives a contact hyperfine field of −1.8 T, counted as positive along the crystal's net spin moment.", "By Löwdin's projections, Ru's d orbitals hold 7.49 electrons, and dxy + dx²−y² − (dxz + dyz)/2 − dz² is −0.13, with z along the axis of Vzz. These counts move charge from anions to cations, so they compare only between sites with like neighbours, and to about 0.03 electron. A positive imbalance makes Vzz more positive, but uneven p orbitals, which aren't counted, often outweigh it.", "The remaining notes are on the crystal's structure and ground state.", "The magnetic order is undecided, since the lowest states are too close to rank with confidence. DFT often gives a metal weak moments that the real one lacks, so this one's may not be real."]}, "run_times": {"this_property": ["r²SCAN single point with electric field gradients, 2 runs (10 atoms, spin-polarised): 2.3 min (900 k-points) and 4.1 min (2,160 k-points) on 16 vCPUs (Intel Xeon).", "r²SCAN single point (10 atoms, 480 k-points, spin-polarised): 77 s on 16 vCPUs (Intel Xeon).", "Together these used 2.1 vCPU-hours."]}}